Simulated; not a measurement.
{"formula": "ZnMoF5", "space_group": "C2/c", "property": "a calculation that gave no result", "of": {"calculation": "magnetocrystalline anisotropy", "settings": {"functional": "r2SCAN", "self-consistent": false}}, "method": {"name": "magnetocrystalline anisotropy, for the crystal as relaxed in r²SCAN+U (U = 2.7 eV on Mo)", "program": "dft"}, "notes": ["The remaining notes are on the crystal's structure and ground state.", "The gap in r²SCAN+U may be too narrow, but a U on Mo or W can also open a gap in a crystal that is really a metal.", "r²SCAN+U can choose the wrong magnetic order, or give one to a crystal that really has none."], "caution": "The crystal's structure or ground state is in some doubt; see the notes after the results.", "structure": {"cell": {"a": 8.568, "b": 6.447, "c": 7.668, "beta": 115.16}, "sites": [["Zn", "4e", 0, 0.5156, 0.25], ["Mo", "4a", 0, 0, 0], ["F", "4e", 0, 0.8724, 0.25], ["F", "8f", 0.0311, 0.308, 0.455], ["F", "8f", 0.2424, 0.4383, 0.8503]], "relaxed_in": "r²SCAN+U (U = 2.7 eV on Mo)", "starting_structure": "a calculated one from the Alexandria database"}, "ground_state": {"method": "r²SCAN+U", "program": "dft", "energy_above_hull_meV_per_atom": 64, "magnetic_order": "antiferromagnetic", "kind_of_order_is_decided_in_this_method": false}, "notes_on_the_results": {"notes": ["The anisotropy is not settled, since second variation couldn't be solved, and self-consistent runs alone aren't made for an order of so low a symmetry. The finest k-mesh has 63 points, with a smearing of 0.05 eV.", "The remaining notes are on the crystal's structure and ground state.", "The crystal's relaxation moved far from the starting structure.", "The magnetic order is undecided, since the lowest states are too close to rank with confidence.", "The gap depends on the order: in r²SCAN+U and on the same k-points, another state, with a net moment of 3.0 μB per formula unit, has a gap that is 0.32 eV narrower."]}, "run_times": {"this_calculation": ["r²SCAN single point with force-theorem magnetic anisotropy, stopped by an error (14 atoms, 63 k-points, spin-polarised): 40 s on 16 vCPUs (AMD EPYC).", "r²SCAN single point (14 atoms, 63 k-points, spin-polarised): 13 s on 16 vCPUs (AMD EPYC).", "pymatgen, Ewald sums of magnetic dipoles: 1 s on 4 vCPUs (Intel Xeon).", "Together these used 14 vCPU-minutes."]}}